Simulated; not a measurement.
{"formula": "CaMg3Ag2", "space_group": "P6_3/mmc", "property": "optical response and colour of a metal", "method": {"name": "r²SCAN", "program": "dft", "known_error": "In our tests on 21 metals, its reflectance near 633 nm missed the measured one by 4 percentage points in the median, but by 19 to 28 in copper, TiN and AuAl₂, and in an earlier test by 38 in VN."}, "notes": ["The spectrum is that of independent particles, without local fields or spin–orbit coupling. The free electrons' damping isn't calculated, but taken as 0.1 eV. The transitions between bands are smeared by 0.1 eV, and their lifetimes, which would smooth peaks and dips, are left out.", "A reflectance is a flat surface's at normal incidence, and the colour is that of its mirror reflection in daylight. They and ε are means over polarisations. The film is free-standing and has that mean ε, and the sunlight is AM1.5G. The sphere is far smaller than the wavelength, and a value for a range is a mean over photon energy. The dip is the lowest clear local minimum from 390 to 750 nm, and its place is only rough.", "r²SCAN puts the filled d bands of Ag too high, so any transitions from them begin too low, in a true metal by some tenths of an eV.", "The lowest plasmon is taken as the first energy at which ε₁ rises through zero with an ε₂ under 2, or under 5 if that zero is sharp. The strongest peak of energy loss can lie far higher. Over 8 eV ε₁ often grazes zero, so the plasmon can be many eV wide, and another zero could have counted. Its energy hasn't been tested against measurement."], "values": {"unscreened_plasma_energy_of_free_electrons_eV": 5.84, "least_unscreened_plasma_energy_over_polarisations_eV": 5.36, "polarisation_of_plasmon_and_onset": "across c", "lowest_plasmon_eV": 8.46, "interband_onset_eV": null, "reflectance_percent": {"450 nm": 78, "550 nm": 74, "633 nm": 76, "650 nm": 76}, "permittivity_at_633_nm": {"ε1": -17, "ε2": 13}, "dip_in_reflectance": {"wavelength_nm": 520, "reflectance_percent": 72}, "interband_ε2": {"0.5 eV": 71, "0.75 eV": 30, "1 eV": 18, "1.25 eV": 25, "1.5 eV": 26, "2 eV": 12, "3 eV": 4.0, "5 eV": 2.3}, "plasmonic_quality_−ε1/ε2_at_633_nm": 1.3, "colour_CIELAB": {"L*": 89, "a*": 3, "b*": -3, "C*": 4}, "sunlight_absorbed_by_an_opaque_piece_percent": 22, "daylight_through_a_10_nm_film_percent": 30, "width_of_hyperbolic_range_eV": 0.0, "absorption_of_a_small_sphere_in_water_um2_per_um3": {"400 to 700 nm": 16, "700 to 1350 nm": 3.5}, "mean_interband_ε2_from_800_to_2500_nm": 29}, "structure": {"cell": {"a": 4.804, "c": 13.385}, "sites": [["Ca", "2b", 0, 0, 0.25], ["Mg", "2a", 0, 0, 0], ["Mg", "4f", "1/3", "2/3", 0.0883], ["Ag", "4f", "1/3", "2/3", 0.6239]], "relaxed_in": "r²SCAN", "starting_structure": "a calculated one from the Alexandria database"}, "ground_state": {"method": "r²SCAN", "program": "dft", "energy_above_hull_meV_per_atom": 34, "magnetic_order": "none"}, "notes_on_the_results": {"notes": ["The free electrons' plasma energy is 5.84 eV (6.1 across c and 5.4 along c). The plasmon is given for light polarised across c, where the crystal conducts best. With the transitions between bands, the lowest plasmon lies at 8.46 eV, where that polarisation's ε₁ rises through zero and ε₂, with the free electrons' part, is 0.72.", "Up to 8 eV, the mean ε₂ of the transitions between bands has local peaks of 30 at 1.4 eV and 2.8 at 5.4 eV. For light polarised across c, the ε₂ of the transitions between bands is already over 1 at 0.3 eV, the lowest energy that is looked at, so no onset is given. A clear window, in which it stays under 1 just above the plasmon, is looked for only where the plasmon lies under 5 eV.", "At 633 nm, depending on the polarisation, it reflects 74% across c and 81% along c, a contrast of 7 points.", "Between 0.5 and 5 eV, a small sphere of it in water absorbs with its most prominent peak at 3.80 eV, where its cross-section for each volume is 178 μm² per μm³ and ε is −3.3 + 2.0i for the polarisation that absorbs most. The sphere's plasmon needs ε₁ near −3.5 and a small ε₂."]}, "run_times": {"this_property": ["r²SCAN single point with independent-particle optics (12 atoms, 324 k-points, 166 bands, k·p interpolation between the k-points): 86 s on 4 vCPUs (AMD EPYC)."]}}